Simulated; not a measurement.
{"formula": "Cs2KMn(CN)6", "space_group": "P2_1/c", "property": "magnetic ordering temperature, exchange couplings and magnons", "method": {"name": "r²SCAN fit to collinear orders' energies, with a classical Monte Carlo", "program": "The DFT code and UppASD 6.0.2", "known_error": "On insulators in our tests, it came within a quarter of the measured ordering temperature for 8 of 17, and was mostly too high."}, "notes": ["These values belong to the calculated collinear order, which may well not be the real one, and another order would have others.", "The couplings are from the energies of collinear orders, with the relaxed crystal held. 13 runs were made, in cells of up to 64 atoms. The k-meshes have 16 to 36 points.", "The model leaves out anisotropy, which can hold a collinear order against a small gain.", "The Curie–Weiss temperature is much rougher than an ordering temperature, and can have the wrong sign where couplings compete.", "A coupling's neighbours are the number of such pairs that an atom of its first site has, on average.", "With the same couplings, quantum spins S would have mean-field and Curie–Weiss temperatures (S + 1)/S times as large as these classical ones.", "For Cr, Mn, Fe and Ni, r²SCAN's couplings are about 1.2 to 2.2 times too strong (judging by Alaei et al., arXiv:2504.15764). Classical spins order too low, which partly hides that in the temperature.", "The remaining notes are on the crystal's structure and ground state.", "r²SCAN can choose the wrong magnetic order, or give one to a crystal that really has none."], "caution": "The crystal's structure or ground state is in some doubt; see the notes after the results.", "values": {"curie_temperature_K": null, "mean_field_temperature_K": null, "curie_weiss_temperature_K": 0.49, "model_keeps_the_order": false, "magnon_bandwidth_meV": null, "mean_spins_with_what_they_induce_μB": {"Mn": 2.0}, "chief_couplings": [{"pair": "Mn–Mn", "distance_Å": 7.67, "neighbours": 2, "J_meV": -0.02}, {"pair": "Mn–Mn", "distance_Å": 7.87, "neighbours": 4, "J_meV": 0.01}, {"pair": "Mn–Mn", "distance_Å": 8.01, "neighbours": 4, "J_meV": 0.02}, {"pair": "Mn–Mn", "distance_Å": 8.23, "neighbours": 2, "J_meV": 0.01}]}, "structure": {"cell": {"a": 7.67, "b": 8.234, "c": 13.417, "beta": 123.38}, "sites": [["Cs", "4e", 0.2164, 0.0755, 0.7438], ["K", "2a", 0, 0, 0], ["Mn", "2d", 0.5, 0, 0.5], ["C", "4e", 0.2581, 0.1283, 0.4673], ["C", "4e", 0.3299, 0.7002, 0.9554], ["C", "4e", 0.4082, 0.0228, 0.3317], ["N", "4e", 0.1121, 0.2033, 0.4454], ["N", "4e", 0.2263, 0.6838, 0.4273], ["N", "4e", 0.3546, 0.0395, 0.2325]], "relaxed_in": "r²SCAN", "starting_structure": "a measured one from the Crystallography Open Database"}, "ground_state": {"method": "r²SCAN", "program": "dft", "energy_above_hull_meV_per_atom": 135, "magnetic_order": "ferromagnetic", "kind_of_order_is_decided_in_this_method": false}, "notes_on_the_results": {"notes": ["They are fitted to E = −Σ J e·e over pairs of unit vectors, so a positive J favours parallel spins. There are 4 couplings, out to 8.2 Å, which take in those of longer bonds. The fit misses the energies by 0.00 meV per spin, where those energies span 0.14 meV per spin.", "All of one atom's couplings add up to: Mn +0.13 meV.", "Cooled in UppASD, the model ends in a spiral with a period of about 25 Å, under 0.01 meV per spin below this order. That gain is 5.6% of the cooled state's energy. In that state the Mn–Mn pairs at 7.67 Å that are parallel in this order have a mean cosine of −0.22, and the Mn–Mn pairs at 7.87 Å that are parallel in this order have a mean cosine of +0.15.", "In a classical Monte Carlo (UppASD) the cooled state orders at 0.30 K, against 0.51 K in mean field. Since that state isn't the collinear order that was calculated, neither of its temperatures is given as a value.", "The remaining notes are on the crystal's structure and ground state.", "The magnetic order is undecided, since the lowest states are too close to rank with confidence. The spins lie 7.7 Å or more apart and hardly couple, so they would be paramagnetic at all but the lowest temperatures.", "Without a U, the gap in r²SCAN of a compound with moments on an open d shell can be several times too narrow."]}, "run_times": {"this_property": ["r²SCAN single point, 13 runs (spin-polarised): from 33 s (32 atoms, 36 k-points) to 80 s (64 atoms, 18 k-points) on 16 vCPUs, summing to 11 min.", "UppASD, classical Heisenberg Monte Carlo temperature scan with the model's ground state (2 spins and 12 couplings per cell, supercells of some thousands of spins): 22 s on 16 vCPUs (Intel Xeon).", "Together these used 3.1 vCPU-hours."]}}